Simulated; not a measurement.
{"defect": "one of the stack's own As–As bonds", "passivant": "H", "place": "1.0 Å into the GaAs from interface 1, the upper As-terminated (001) face of GaAs under Al₂O₃", "stack": "Al₂O₃ on As-terminated GaAs(001)", "series": ["the passivants of one bond (at As97–As100, one of the stack's own As–As bonds) in a stack of Al₂O₃ on As-terminated GaAs(001), by the passivant"], "model": "The clean cell has 242 atoms and is 11.3 × 11.3 Å in the plane. It repeats 19 Å of GaAs and 12 Å of amorphous Al₂O₃, with no vacuum. The cell is a periodic stack of 19 Å of GaAs(001), at its own r²SCAN lattice in the plane, and 12 Å of amorphous Al₂O₃, of about 3.1 g/cm³. The channel's two faces have 12 As–Al and 4 As–H bonds, and 4 As–As between their own atoms. The film has just enough oxygen to close every shell. The learned potentials NEP89 and PET-MAD melted the film and cooled it over about 110 ps, with restraints that kept the faces' chosen bonds, the layers and a small dipole, and kept it from crystallising. It was chosen from several such quenches for a clean gap and a weak field in the channel, in r²SCAN. r²SCAN made and undid 24 defects in it, to let it settle, and relaxed its atoms and its period. A real interface has many local structures, and this is only one model. Its faces' As was allowed to bond to the film's metal but not to O, which sets a large dipole. Eight As atoms there are threefold. In HSE06 the film's bands, and probably its defects' levels with them, lie 1.0 eV lower against the channel than on a cation-terminated (001) face, and the barrier for electrons is 0.4 eV in place of 1.4. Measured barriers are nearer the latter.", "method": "Plane-wave PAW DFT in our DFT code, with waves that fade out about a cutoff of 510 eV and end at 561, the one k-point (¼, ¼, ¼) and 0.01 eV of Gaussian smearing. The meta-GGA r²SCAN and the screened hybrid HSE06 each relaxed all the atoms, at a fixed lattice. The learned potential PET-MAD, which knows no charge, relaxed 44 starts of the bare defect and 48 with the passivant, and proposed their forms. Rough neutral single points, and then the relaxed states' orbitals, suggested which charges could be stable with the Fermi level between about -1.6 and 1.5 eV on HSE06's scale below. No charge past ±4 was tried, nor past ±2 in a cell that differs from the clean one only by an O atom or an added H. r²SCAN relaxed the likeliest forms, and any that were built by rule, with the charge 0, −1 or −2 when bare and +1, 0 or −1 with the passivant. In each charge that the bare defect or the passivated one held, it also relaxed any new form among the lowest two that another learned potential found from those forms and 32 or more distortions. For the bare and the passivated defect that search had two rounds, whose starts and forms are counted together, repeats included. The second had more and other distortions, and handed up to twice as many forms to r²SCAN. HSE06 relaxed the lowest of them, and further starts. Each charge's lowest state was then solved again with a free spin and a search for lower electronic states. A charge counts only if it stays at the defect, and its periodic images are removed by this study's own solution of Komsa and Pasquarello's model for layered dielectrics. The single points are only of the charges that HSE06 holds. So small a cell can't show a shallow level. A layer's band edges are calculated apart, in the same functional on a k-mesh, and lined up by the potential at its inner atoms. They are the bulk material's, and lack a thin layer's confinement, though a monolayer's are those of the lone sheet. A crystal's have r²SCAN's shift from spin–orbit coupling, which nothing else has, and a glass's lie in the tails of its bands. No energy has vibrations or temperature.", "known_errors": "Against 10 measured activation energies of H₂'s reaction with dangling bonds and of the H's loss, with zero-point terms, HSE06 was 0.35 eV off on average (16% of their size). That missed our marks, but beat predicting no change between like cases. The others' mean misses were: HISS 0.36 eV (17%), r²SCAN 0.39 eV (18%). At the Si and Ge of a channel, its barriers counted from H₂ in the gas were on average 0.33 eV too low (21%), and its energies to free an H atom 0.48 eV too high (18%). Some of the measured barriers count from H₂ dissolved in the oxide, which could move that first error by 0.1 eV (6%) either way. Those are all in Si, SiGe, SiC or SiO₂, and no other material's, passivant's or step's energy was checked. r²SCAN's anharmonic X–H stretches were on average 2.6% from 12 measured ones, some of them on free surfaces. That failed our check, as it did no better between like cases than predicting no change. Against 10 measured levels of dangling bonds at Si and SiC under SiO₂, HSE06 was 0.58 eV off on average (28% of the gap). That failed our check, as it did no better between like cases than predicting no change. On Si its +1/0 levels were on average 0.31 eV too low (28%), and its 0/−1 levels 0.13 eV too high (12%). On SiC those of a C adatom over a second-layer C, which may not be the measured centre, were 2.01 eV too high (62%). Against 46 measured levels of main-group defects in bulk crystals, placed in the middle of such stacks' channels, HSE06 gave a value for 43, and was 0.13 eV off on average (7% of the gap). That missed our marks, but beat predicting no change between like cases. Against 24 measured levels of transition metals placed likewise, HSE06 was 0.18 eV off on average (13% of the gap). That passed our check. Against 9 measured levels in insulators, which are less surely assigned, HSE06 gave a value for 7, and was 0.54 eV off on average (8% of the insulator's calculated gap), mostly too low. That missed our marks, but beat predicting no change between like cases. Against 36 measured valence offsets at insulators, HSE06 was 0.73 eV off on average (36% of their size), mostly too low. That missed our marks, but beat predicting no change between like cases. HSE06's isotropic hyperfine couplings were a median of 22% from 9 measured ones. That missed our marks, but beat predicting no change between like cases. This stack's HSE06 barrier for holes from GaAs into amorphous Al₂O₃, as a mean over its interfaces, is 1.01 eV (36%) over the median of 3 laboratories' measurements, which span 0.7 eV. This stack's HSE06 barrier for electrons from the valence edge of GaAs into amorphous Al₂O₃, as a mean over its interfaces, is 1.87 eV (54%) under the median of 2 laboratories' measurements. A 4×4 k-mesh moved r²SCAN's formation energies of seven defects by up to 0.03 eV (about 1%) in a stack on Si that is 12 Å wide, and a Si vacancy's by 0.18 eV (about 5%) in one of 11 Å. The search for forms had one round unless the method says two, and it can miss a lower one, above all in a glass. After one round, a harder search put some charge over 0.1 eV lower in r²SCAN in 18 of 70 random defects, by 0.55 eV on average (19% of those formation energies) and up to 1.3. After two, a third round did so in 8 of 50 others, by 0.47 eV on average (23% of those formation energies) and up to 1.0. A state with fewer than two unpaired electrons had our DFT code's light search for lower electronic states, and its standard one lowered none of 180 such states. In 139 defects, VASP's r²SCAN levels on the same structures differed by 0.02 eV on average (0.8% of the first layer's HSE06 gap). In 73 cases drawn at random, a wider search from another seed found a passivated form over 0.1 eV lower in r²SCAN for 21, by up to 3.44 eV (74% of its binding energy). In 69 cases, VASP's r²SCAN binding energy on the same structures differed by 0.03 eV on average (0.5%).", "notes": ["The lone interstitial: In HSE06's charge +1 it brings the new bonds As37–H243 and Ga46–H243. In HSE06's charge −1 it brings the new bond Ga41–H243.", "Bare: Its neutral state is taken as the clean stack, though the search found that the stack can rearrange there, to lie up to 0.12 eV lower.", "Bare: At a level outside the gap of GaAs, one of the two charges would in time give its carrier to those bands. It stays at the defect here, since this thin cell's gap is wider or its own atoms hold it.", "With the passivant: In HSE06 these atoms have left their sites in the clean stack, by up to 1.6 Å: in charge +1, As97. The energies and levels of such a charge include that rearrangement.", "The interstitial H that some binding energies count from isn't at the named place in every charge. In HSE06 its charge −1 lies 9.5 Å into the GaAs."], "conventions": "Edges, levels and orbitals count from each functional's own valence edge of GaAs, where that layer comes nearest to the bare defect, though a lone interstitial inside that layer counts from the edge at its own place. A built-in field makes that edge vary with depth, which moves any energy that changes the charge. A binding energy is what it takes to remove the passivant, and a reaction energy is negative where passivation gives energy off. An energy at an edge or at mid-gap has the Fermi level there in GaAs, and each defect in its lowest held charge. Atoms keep their numbers in the clean stack, added ones follow those, and z runs across the layers. Each near atom is at its periodic image nearest the defect, so a bond may cross the cell's edge. An IAO charge is an atom's charge in our DFT code's intrinsic atomic orbitals.", "band_edges_eV": {"HSE06": {"GaAs": {"valence": 0.0, "conduction": 1.25}, "amorphous Al₂O₃": {"valence": -3.98, "conduction": 1.46}}, "HISS": {"GaAs": {"valence": 0.0, "conduction": 1.62}, "amorphous Al₂O₃": {"valence": -4.57, "conduction": 1.93}}, "TASK": {"GaAs": {"valence": 0.0, "conduction": 1.56}, "amorphous Al₂O₃": {"valence": -3.7, "conduction": 2.42}}, "r²SCAN": {"GaAs": {"valence": 0.0, "conduction": 0.85}, "amorphous Al₂O₃": {"valence": -3.34, "conduction": 1.03}}, "G₀W₀ from HSE06, in the bulk crystal, on HSE06's scale, with no like correction to the defect's levels": {"known_error": "G₀W₀'s edges aren't shown to be better than the hybrids'. It has no vertex terms or vibrations, its gap of Si is 1.41 eV, or 26% over the 1.12 measured at room temperature, and a start from r²SCAN made seven crystals' gaps 6 to 15% narrower.", "GaAs": {"valence": -0.58, "conduction": 0.91}}}, "binding_energy_eV": {"against a free H atom": {"with both in charge 0": {"HSE06": 1.51, "HISS": 1.57, "r²SCAN": 1.72}, "with both in charge −1": {"HSE06": 2.87, "HISS": 2.91, "r²SCAN": 2.9}, "at the valence edge": {"HSE06": 1.85, "HISS": 2.07, "r²SCAN": 1.73}, "at mid-gap": {"HSE06": 1.96, "HISS": 2.02, "r²SCAN": 2.11}, "at the conduction edge": {"HSE06": 2.58, "HISS": 2.83, "r²SCAN": 2.54}}, "against interstitial H, as found at one place 7.3 Å into the GaAs": {"at the valence edge, where HSE06 gives that the charge +1": {"HSE06": 0.32, "r²SCAN": 0.33}, "at mid-gap, where HSE06 gives that the charge +1": {"HSE06": 1.06, "r²SCAN": 1.14}, "at the conduction edge, where HSE06 gives that the charge −1": {"HSE06": 1.48, "r²SCAN": 1.52}}}, "reaction_energy_at_mid-gap_eV": {"exchanging atoms with H₂ molecules": {"HSE06": 0.31, "HISS": 0.24, "r²SCAN": 0.22}}, "effect on the gap of GaAs": {"bare, it is neutral across the gap; with the passivant, it has a deep level in the gap": ["HSE06", "HISS", "r²SCAN"], "bare, it has a deep level in the gap, with a charge that has rebonded; with the passivant, it has the charge −1 across the gap, as a fixed charge or an ionised acceptor": ["TASK"]}, "lowest_held_charges_as_the_Fermi_level_rises_through_that_gap": {"bare": {"HSE06": ["0"], "HISS": ["0"], "TASK": ["0", "−1"], "r²SCAN": ["0"]}, "passivated": {"HSE06": ["+1", "−1"], "HISS": ["+1", "−1"], "TASK": ["−1"], "r²SCAN": ["+1", "0", "−1"]}}, "charge_transition_levels_eV": {"bare": {"0/−1": {"HSE06": 1.53, "HISS": 1.7, "TASK": 1.32, "r²SCAN": 1.21}}, "passivated": {"+1/0, which are never the lowest together in HSE06": {"HSE06": 0.33, "HISS": 0.5, "TASK": -0.03, "r²SCAN": 0.0}, "+1/−1": {"HSE06": 0.26, "HISS": 0.43, "TASK": -0.03, "r²SCAN": 0.02}, "0/−1, which are never the lowest together in HSE06": {"HSE06": 0.18, "HISS": 0.36, "TASK": -0.03, "r²SCAN": 0.04}}}, "agreement_of_the_functionals": {"spread_of_the_binding_energy_at_mid-gap": "0.15 eV, or 8% of HSE06's binding energy", "all_give_the_reaction_with_the_elements_one_sign": true}, "passivated_in_HSE06": [{"charge": "+1", "net_spin_moment_mu_B": 0, "atoms": [{"atom": "H243", "bonds_angstrom": {"As100": 1.519}, "iao_charge": 0.01}, {"atom": "As97", "bonds_angstrom": {"Ga89": 2.509, "Ga90": 2.529, "As102": 2.61}, "bond_angles_degrees": [99.9, 99.9, 100.6], "iao_charge": -0.11, "iao_charge_in_the_clean_stack": -0.1}, {"atom": "As100", "bonds_angstrom": {"H243": 1.519, "Al242": 2.416, "Ga93": 2.483, "Ga92": 2.496}, "bond_angles_degrees": [93.8, 96.0, 97.7, 113.4, 114.2, 129.4], "iao_charge": -0.1, "iao_charge_in_the_clean_stack": -0.12}], "distances_across_the_defect_angstrom": {"As97–As100": 4.51}, "new_bonds_angstrom": {"As97–As102": 2.61, "As100–H243": 1.52}, "broken_bonds_angstrom": {"As97–As100": 4.51}, "largest_move_of_a_host_atom_angstrom": {"within 5 Å": 1.61, "beyond": 0.24}, "localised_orbitals": [{"eV": 1.19, "spin": "both", "filling": 0.0, "share_on_the_near_atoms": 0.63, "largest_shares": {"As97": 0.23, "As102": 0.17, "Al213": 0.11, "H243": 0.05}}], "included_correction_for_periodic_images_eV": 0.05}, {"charge": "0", "net_spin_moment_mu_B": 1, "atoms": [{"atom": "H243", "bonds_angstrom": {"As97": 1.556}, "iao_charge": -0.02}, {"atom": "As97", "bonds_angstrom": {"H243": 1.556, "Ga89": 2.461, "Ga90": 2.506}, "bond_angles_degrees": [90.0, 90.8, 104.5], "iao_charge": -0.1, "iao_charge_in_the_clean_stack": -0.1}, {"atom": "As100", "bonds_angstrom": {"Al242": 2.414, "Ga93": 2.438, "Ga92": 2.456}, "bond_angles_degrees": [111.4, 116.7, 131.2], "iao_charge": -0.15, "iao_charge_in_the_clean_stack": -0.12}], "distances_across_the_defect_angstrom": {"As97–As100": 3.88}, "new_bonds_angstrom": {"As97–H243": 1.56}, "broken_bonds_angstrom": {"As97–As100": 3.88}, "largest_move_of_a_host_atom_angstrom": {"within 5 Å": 0.85, "beyond": 0.1}, "hirshfeld_spins": {"As100": 0.56, "As97": 0.1}, "hyperfine_couplings_MHz": [{"atom": "As100", "isotope": "As-75", "isotropic": 95.5, "principal_values": [-112.5, -107.8, 506.9]}, {"atom": "As102", "isotope": "As-75", "isotropic": 39.1, "principal_values": [23.5, 23.9, 70.0]}, {"atom": "As97", "isotope": "As-75", "isotropic": -17.1, "principal_values": [-60.9, -60.1, 69.9]}, {"atom": "As103", "isotope": "As-75", "isotropic": 20.5, "principal_values": [9.2, 9.8, 42.5]}], "localised_orbitals": [{"eV": 0.58, "spin": "down", "filling": 0.0, "share_on_the_near_atoms": 0.82, "largest_shares": {"As100": 0.45, "H243": 0.09, "As97": 0.07}}], "included_correction_for_periodic_images_eV": 0.0}, {"charge": "−1", "net_spin_moment_mu_B": 0, "atoms": [{"atom": "H243", "bonds_angstrom": {"As97": 1.522}, "iao_charge": 0.0}, {"atom": "As97", "bonds_angstrom": {"H243": 1.522, "Ga89": 2.46, "Ga90": 2.507, "Al127": 2.816}, "bond_angles_degrees": [90.3, 91.2, 93.9, 104.3, 124.9, 130.5], "iao_charge": -0.11, "iao_charge_in_the_clean_stack": -0.1}, {"atom": "As100", "bonds_angstrom": {"Al242": 2.381, "Ga92": 2.41, "Ga93": 2.411}, "bond_angles_degrees": [105.5, 108.9, 124.1], "iao_charge": -0.38, "iao_charge_in_the_clean_stack": -0.12}], "distances_across_the_defect_angstrom": {"As97–As100": 4.37}, "new_bonds_angstrom": {"As97–H243": 1.52}, "broken_bonds_angstrom": {"As97–As100": 4.37}, "largest_move_of_a_host_atom_angstrom": {"within 5 Å": 1.38, "beyond": 0.16}, "localised_orbitals": [{"eV": -0.06, "spin": "both", "filling": 1.0, "share_on_the_near_atoms": 0.6, "largest_shares": {"As100": 0.23, "As102": 0.08, "As103": 0.06, "As83": 0.04}}], "included_correction_for_periodic_images_eV": 0.04, "near_atoms_angstrom": {"H243": [-0.21, 0.19, -0.02], "As97": [-1.32, 1.21, 0.18], "As100": [1.85, -1.79, -0.02], "Al242": [1.47, -0.82, 2.13], "O155": [-0.24, -0.69, 2.72], "Ga89": [-2.78, 0.0, -1.38], "Ga90": [-0.09, 2.85, -1.26], "Ga92": [0.14, -2.86, -1.34], "Ga93": [2.89, -0.05, -1.33], "As82": [1.41, 1.41, -2.66], "Al127": [-1.35, 0.92, 2.98], "As83": [-1.4, -1.51, -2.72], "O183": [-0.07, 2.33, 2.93], "O188": [2.49, 0.59, 2.73], "O193": [-2.75, -0.36, 3.08], "O189": [2.32, -2.26, 2.96], "As101": [4.26, 1.3, 0.24], "As104": [-4.64, -0.9, -0.18], "O176": [-2.55, 2.3, 3.3], "As87": [4.29, -1.49, -2.77], "As102": [-3.97, 3.86, 0.18]}}], "hydrogen's_vibrations_in_r²SCAN": {"charge": "−1", "stretches_with_only_that_bond's_atoms_moving_per_cm": [{"bond": "As97–H243", "length_angstrom": 1.521, "with_H": {"harmonic": 2116, "anharmonic_fundamental": 2015}, "with_D": {"harmonic": 1507, "anharmonic_fundamental": 1456}}], "harmonic_modes_of_its_H_with_all_other_atoms_held_per_cm": [595, 664, 2103], "their_zero_point_energy_eV": {"H": 0.208, "D": 0.147}}, "higher_forms_with_the_passivant": {"charge +1": {"r²SCAN": [{"eV_higher": 0.05, "net_spin_moment_mu_B": 0, "new_bonds_angstrom": {"As97–As102": 2.64, "As100–H243": 1.52}, "broken_bonds_angstrom": {"As97–As100": 4.92}}, {"eV_higher": 0.37, "net_spin_moment_mu_B": 0, "new_bonds_angstrom": {"As97–H243": 1.56}, "broken_bonds_angstrom": {"As97–As100": 3.91}}, {"eV_higher": 0.63, "net_spin_moment_mu_B": 0, "new_bonds_angstrom": {"O183–H243": 0.99}}, {"eV_higher": 0.67, "net_spin_moment_mu_B": 0, "new_bonds_angstrom": {"O155–H243": 1.01}, "broken_bonds_angstrom": {"Al127–O155": 2.3, "Al182–O239": 2.35, "O193–Al195": 2.66}}, {"eV_higher": 1.15, "net_spin_moment_mu_B": 0, "new_bonds_angstrom": {"O188–H243": 1.01}, "broken_bonds_angstrom": {"Al144–O188": 2.58, "Al165–O186": 2.51}}, {"eV_higher": 1.21, "net_spin_moment_mu_B": 0, "new_bonds_angstrom": {"O126–Al192": 1.83, "O189–H243": 1.03}, "broken_bonds_angstrom": {"O126–Al213": 2.99, "O189–Al192": 3.59}}]}, "charge 0": {"r²SCAN": [{"eV_higher": 0.05, "net_spin_moment_mu_B": 1, "new_bonds_angstrom": {"As97–H243": 1.54}, "broken_bonds_angstrom": {"As97–As100": 3.85}}, {"eV_higher": 0.09, "net_spin_moment_mu_B": 1, "new_bonds_angstrom": {"As100–H243": 1.52}, "broken_bonds_angstrom": {"As97–As100": 4.03}}, {"eV_higher": 0.79, "net_spin_moment_mu_B": 1, "new_bonds_angstrom": {"Ga90–H243": 1.69, "As97–H243": 1.8}, "broken_bonds_angstrom": {"Ga90–As97": 3.45}}, {"eV_higher": 1.77, "net_spin_moment_mu_B": 1, "new_bonds_angstrom": {"O155–H243": 1.04}, "broken_bonds_angstrom": {"As97–As100": 3.55}}]}, "charge −1": {"r²SCAN": [{"eV_higher": 0.11, "net_spin_moment_mu_B": 0, "new_bonds_angstrom": {"As97–H243": 1.52}, "broken_bonds_angstrom": {"As97–As100": 4.28}}, {"eV_higher": 0.56, "net_spin_moment_mu_B": 0, "new_bonds_angstrom": {"As97–Al127": 2.65, "As100–H243": 1.52}, "broken_bonds_angstrom": {"As97–As100": 3.56}}]}}, "run_times": ["r²SCAN relaxation in our DFT code, 71 runs (242 to 243 atoms): 134 to 1,665 s each on 16 vCPUs (AMD EPYC, AMD EPYC 9755, AMD EPYC 9R45, Intel Xeon, Intel Xeon 6975P-C, Intel Xeon Platinum 8488C).", "search of the defect's forms with the learned potential PET-MAD, 6 runs (242 to 243 atoms): 272 to 420 s each on 16 vCPUs (AMD EPYC).", "r²SCAN single point with a search for lower states in our DFT code, 10 runs (242 to 243 atoms): 100 to 707 s each on 32 vCPUs (AMD EPYC, Intel Xeon).", "r²SCAN rough single points on the proposed forms in our DFT code, 12 runs (242 to 243 atoms): 31 to 252 s each on 16 vCPUs (AMD EPYC, Intel Xeon, Intel Xeon 6975P-C).", "relaxations with a learned potential, and not DFT, 17 runs (242 to 243 atoms): 4 to 16 s each on one shared H100.", "HSE06 relaxation in our DFT code (242 atoms): 32 s on one H200.", "HSE06 single point with a search for lower states in our DFT code (242 atoms): 48 s on one H200.", "HSE06 relaxation in our DFT code, 11 runs (242 to 243 atoms): 246 to 1,603 s each on 32 vCPUs (AMD EPYC, Intel Xeon).", "HSE06 single point with a search for lower states in our DFT code, 5 runs (242 to 243 atoms): 46 to 67 s each on one H100.", "HISS single point with a search for lower states in our DFT code, 2 runs (242 atoms): 62 to 64 s each on one H100.", "HISS single point with a search for lower states in our DFT code (242 atoms): 74 s on one H200.", "TASK single point with a search for lower states in our DFT code, 2 runs (242 atoms): 15 to 18 s each on one H100.", "TASK single point with a search for lower states in our DFT code, 4 runs (242 to 243 atoms): 99 to 304 s each on 32 vCPUs (AMD EPYC, Intel Xeon).", "r²SCAN relaxation in our DFT code (242 atoms): 15 s on one H100.", "HSE06 single point with a search for lower states in our DFT code, 3 runs (243 atoms): 814 to 948 s each on 32 vCPUs (AMD EPYC).", "HISS single point with a search for lower states in our DFT code, 3 runs (243 atoms): 892 to 1,896 s each on 32 vCPUs (AMD EPYC, Intel Xeon).", "r²SCAN displacements of hydrogen in our DFT code (243 atoms): 1,263 s on 16 vCPUs (Intel Xeon)."]}